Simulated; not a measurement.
{"series": "A free film of polar orthorhombic (Pca2₁) ZrO2 with (100) faces, 6 layers of cations thick, at its crystal's own lattice, with n × (H2O taken up) on each face of the cell", "what_changes": "the number n", "about": "These values are gathered from the members' own records, and the series may have further members that aren't given here. A pair of members is compared in the methods that have both. The methods disagree on it if two put it in opposite orders, each by more than any stated margin, and it's otherwise too close to tell if one is within that margin. Signs are counted likewise. A percentage is null where the mean size is within the margin. Agreement between methods doesn't show that they're right.", "quantities": [{"quantity": "the mean surface energy of its two faces, against free H2O at 0 K, in J/m²", "methods_and_checks": ["Single points, in VASP unless another code is named, on r²SCAN+rVV10 structures that the learned potential PET-MAD searched, at 0 K with static nuclei. One-shot HSE06 is HSE06's energy and levels on r²SCAN+rVV10's orbitals, without self-consistency. r²SCAN+rVV10's adsorption energies of water, with no vibrations, against 10 heats measured on oxides' powders: 39% off on average (our mark is 25%), and 10 are too large in size; the changes between them are 59% off (mark 50%), and 26 of 33 go the right way. This missed our marks. r²SCAN+rVV10's adsorption energies of water and ammonia, with no vibrations, against 6 from thermal desorption off single faces of TiO2 and MgO: 24% off on average (our mark is 25%), and 5 are too large in size; the changes between them are 40% off (mark 50%), and 6 of 6 go the right way. This met our marks. r²SCAN+rVV10's surface energies with water, against 7 measured on powders: 62% off on average (our mark is 25%), and 0 are too large in size; the changes between them are 92% off (mark 50%), and 13 of 17 go the right way. This missed our marks. A search with twice the effort, from another seed, found a lower form, by over 0.02 J/m², in 3 of 34 films with an ending or moved ions that keep their phase. The largest gain was 0.09 J/m², or 8% of their mean surface energy. The records give the forms so found, but a film with no such start may have missed as much."], "members": [{"member": "n = 1", "note": "The bare film that its change counts from is only metastable, 0.03 J/m² over one that has left the phase, in r²SCAN+rVV10.", "r²SCAN+rVV10": 0.521, "r²SCAN": 0.378, "PBEsol": 0.325, "LDA": 0.272, "one-shot HSE06": 0.367, "HSE06": 0.364}, {"member": "n = 2", "note": "The bare film that its change counts from is only metastable, 0.03 J/m² over one that has left the phase, in r²SCAN+rVV10.", "r²SCAN+rVV10": -0.089, "r²SCAN": -0.132, "PBEsol": -0.192, "LDA": -0.478, "one-shot HSE06": -0.009, "HSE06": -0.014}, {"member": "n = 3", "note": "The bare film that its change counts from is only metastable, 0.03 J/m² over one that has left the phase, in r²SCAN+rVV10. Some of its molecules are on no cation, and its levels depend on how those are turned, so they aren't compared.", "r²SCAN+rVV10": -0.541, "r²SCAN": -0.505, "PBEsol": -0.548, "LDA": -1.037, "one-shot HSE06": -0.297, "HSE06": -0.305}, {"member": "n = 4", "note": "The bare film that its change counts from is only metastable, 0.03 J/m² over one that has left the phase, in r²SCAN+rVV10. Some of its molecules are on no cation, and its levels depend on how those are turned, so they aren't compared.", "r²SCAN+rVV10": -1.057, "r²SCAN": -0.951, "PBEsol": -1.068, "LDA": -1.777, "one-shot HSE06": -0.67, "HSE06": -0.683}], "agreement": {"margin": 0.02, "all methods": {"on_each_member's_sign": {"agree": 3, "disagree": 0, "too_close_to_tell": 1}, "on_each_pair's_order": {"agree": 6, "disagree": 0}}, "r²SCAN against r²SCAN+rVV10": {"on_each_member's_sign": {"agree": 4, "disagree": 0}, "on_each_pair's_order": {"agree": 6, "disagree": 0}, "mean_difference": -0.011, "mean_absolute_difference_as_percent_of_the_mean_size": 14.9, "mean_absolute_difference_in_changes_between_members_as_percent_of_their_mean_size": 15.9}, "PBEsol against r²SCAN+rVV10": {"on_each_member's_sign": {"agree": 4, "disagree": 0}, "on_each_pair's_order": {"agree": 6, "disagree": 0}, "mean_difference": -0.0793, "mean_absolute_difference_as_percent_of_the_mean_size": 14.4, "mean_absolute_difference_in_changes_between_members_as_percent_of_their_mean_size": 12.7}, "LDA against r²SCAN+rVV10": {"on_each_member's_sign": {"agree": 4, "disagree": 0}, "on_each_pair's_order": {"agree": 6, "disagree": 0}, "mean_difference": -0.463, "mean_absolute_difference_as_percent_of_the_mean_size": 84.0, "mean_absolute_difference_in_changes_between_members_as_percent_of_their_mean_size": 29.3}, "one-shot HSE06 against r²SCAN+rVV10": {"on_each_member's_sign": {"agree": 3, "disagree": 0, "too_close_to_tell": 1}, "on_each_pair's_order": {"agree": 6, "disagree": 0}, "mean_difference": 0.139, "mean_absolute_difference_as_percent_of_the_mean_size": 39.2, "mean_absolute_difference_in_changes_between_members_as_percent_of_their_mean_size": 34.5}, "HSE06 against r²SCAN+rVV10": {"on_each_member's_sign": {"agree": 3, "disagree": 0, "too_close_to_tell": 1}, "on_each_pair's_order": {"agree": 6, "disagree": 0}, "mean_difference": 0.132, "mean_absolute_difference_as_percent_of_the_mean_size": 38.1, "mean_absolute_difference_in_changes_between_members_as_percent_of_their_mean_size": 33.8}}}, {"quantity": "the film's energy over the compound's usual crystal, against free H2O at 0 K, in meV per cation", "methods_and_checks": ["Single points, in VASP unless another code is named, on r²SCAN+rVV10 structures that the learned potential PET-MAD searched, at 0 K with static nuclei. One-shot HSE06 is HSE06's energy and levels on r²SCAN+rVV10's orbitals, without self-consistency. r²SCAN+rVV10's adsorption energies of water, with no vibrations, against 10 heats measured on oxides' powders: 39% off on average (our mark is 25%), and 10 are too large in size; the changes between them are 59% off (mark 50%), and 26 of 33 go the right way. This missed our marks. r²SCAN+rVV10's adsorption energies of water and ammonia, with no vibrations, against 6 from thermal desorption off single faces of TiO2 and MgO: 24% off on average (our mark is 25%), and 5 are too large in size; the changes between them are 40% off (mark 50%), and 6 of 6 go the right way. This met our marks. r²SCAN+rVV10's surface energies with water, against 7 measured on powders: 62% off on average (our mark is 25%), and 0 are too large in size; the changes between them are 92% off (mark 50%), and 13 of 17 go the right way. This missed our marks. A search with twice the effort, from another seed, found a lower form, by over 0.02 J/m², in 3 of 34 films with an ending or moved ions that keep their phase. The largest gain was 0.09 J/m², or 8% of their mean surface energy. The records give the forms so found, but a film with no such start may have missed as much."], "members": [{"member": "n = 1", "note": "The bare film that its change counts from is only metastable, 0.03 J/m² over one that has left the phase, in r²SCAN+rVV10.", "r²SCAN+rVV10": 174.4, "r²SCAN": 151.2, "PBEsol": 139.2, "LDA": 113.0, "one-shot HSE06": 160.7, "HSE06": 160.2}, {"member": "n = 2", "note": "The bare film that its change counts from is only metastable, 0.03 J/m² over one that has left the phase, in r²SCAN+rVV10.", "r²SCAN+rVV10": 11.0, "r²SCAN": 14.7, "PBEsol": 0.9, "LDA": -88.0, "one-shot HSE06": 60.1, "HSE06": 59.1}, {"member": "n = 3", "note": "The bare film that its change counts from is only metastable, 0.03 J/m² over one that has left the phase, in r²SCAN+rVV10. Some of its molecules are on no cation, and its levels depend on how those are turned, so they aren't compared.", "r²SCAN+rVV10": -110.1, "r²SCAN": -85.2, "PBEsol": -94.6, "LDA": -237.7, "one-shot HSE06": -17.2, "HSE06": -19.0}, {"member": "n = 4", "note": "The bare film that its change counts from is only metastable, 0.03 J/m² over one that has left the phase, in r²SCAN+rVV10. Some of its molecules are on no cation, and its levels depend on how those are turned, so they aren't compared.", "r²SCAN+rVV10": -248.2, "r²SCAN": -204.7, "PBEsol": -233.8, "LDA": -435.7, "one-shot HSE06": -116.9, "HSE06": -120.3}], "agreement": {"margin": 3.0, "all methods": {"on_each_member's_sign": {"agree": 3, "disagree": 1}, "on_each_pair's_order": {"agree": 6, "disagree": 0}}, "r²SCAN against r²SCAN+rVV10": {"on_each_member's_sign": {"agree": 4, "disagree": 0}, "on_each_pair's_order": {"agree": 6, "disagree": 0}, "mean_difference": 12.2, "mean_absolute_difference_as_percent_of_the_mean_size": 17.5, "mean_absolute_difference_in_changes_between_members_as_percent_of_their_mean_size": 15.9}, "PBEsol against r²SCAN+rVV10": {"on_each_member's_sign": {"agree": 3, "disagree": 0, "too_close_to_tell": 1}, "on_each_pair's_order": {"agree": 6, "disagree": 0}, "mean_difference": -3.85, "mean_absolute_difference_as_percent_of_the_mean_size": 13.8, "mean_absolute_difference_in_changes_between_members_as_percent_of_their_mean_size": 12.7}, "LDA against r²SCAN+rVV10": {"on_each_member's_sign": {"agree": 3, "disagree": 1}, "on_each_pair's_order": {"agree": 6, "disagree": 0}, "mean_difference": -119.0, "mean_absolute_difference_as_percent_of_the_mean_size": 87.5, "mean_absolute_difference_in_changes_between_members_as_percent_of_their_mean_size": 29.3}, "one-shot HSE06 against r²SCAN+rVV10": {"on_each_member's_sign": {"agree": 4, "disagree": 0}, "on_each_pair's_order": {"agree": 6, "disagree": 0}, "mean_difference": 64.9, "mean_absolute_difference_as_percent_of_the_mean_size": 52.8, "mean_absolute_difference_in_changes_between_members_as_percent_of_their_mean_size": 34.5}, "HSE06 against r²SCAN+rVV10": {"on_each_member's_sign": {"agree": 4, "disagree": 0}, "on_each_pair's_order": {"agree": 6, "disagree": 0}, "mean_difference": 63.2, "mean_absolute_difference_as_percent_of_the_mean_size": 51.7, "mean_absolute_difference_in_changes_between_members_as_percent_of_their_mean_size": 33.8}}}, {"quantity": "the film's gap, in eV", "methods_and_checks": ["Single points, in VASP unless another code is named, on r²SCAN+rVV10 structures that the learned potential PET-MAD searched, at 0 K with static nuclei. One-shot HSE06 is HSE06's energy and levels on r²SCAN+rVV10's orbitals, without self-consistency. The crystals' ionisation energies in HSE06, one-shot or self-consistent, against 9 from photoemission on oxides and GaN: 7% off on average (our mark is 10%), and 3 are too large in size; the changes between them are 71% off (mark 50%), and 24 of 27 go the right way. This missed our marks. A search with twice the effort, from another seed, found a lower form, by over 0.02 J/m², in 3 of 34 films with an ending or moved ions that keep their phase. The largest gain was 0.09 J/m², or 8% of their mean surface energy. The records give the forms so found, but a film with no such start may have missed as much. With hydrogen on the faces, the levels depend on which of several nearly tied arrangements is lowest. In 33 of our first 94 watered films with several forms, those within 0.1 eV of each other differed by over 0.5 eV in the vacuum's step, and by up to 1.9 eV, or 30% of an ionisation energy. One-shot gaps are wider than self-consistent ones by 10% in TiO2, 32% in CeO2, and within 5% of them in our other compounds that had both."], "members": [{"member": "n = 1", "note": "The bare film that its change counts from is only metastable, 0.03 J/m² over one that has left the phase, in r²SCAN+rVV10.", "r²SCAN+rVV10": 4.45, "one-shot HSE06": 5.69, "HSE06": 5.58}, {"member": "n = 2", "note": "The bare film that its change counts from is only metastable, 0.03 J/m² over one that has left the phase, in r²SCAN+rVV10.", "r²SCAN+rVV10": 4.56, "one-shot HSE06": 5.78, "HSE06": 5.69}, {"member": "n = 3", "note": "The bare film that its change counts from is only metastable, 0.03 J/m² over one that has left the phase, in r²SCAN+rVV10. Some of its molecules are on no cation, and its levels depend on how those are turned, so they aren't compared."}, {"member": "n = 4", "note": "The bare film that its change counts from is only metastable, 0.03 J/m² over one that has left the phase, in r²SCAN+rVV10. Some of its molecules are on no cation, and its levels depend on how those are turned, so they aren't compared."}], "agreement": {"margin": 0.05, "all methods": {"on_each_member's_sign": {"agree": 2, "disagree": 0}, "on_each_pair's_order": {"agree": 1, "disagree": 0}}, "one-shot HSE06 against r²SCAN+rVV10": {"on_each_member's_sign": {"agree": 2, "disagree": 0}, "on_each_pair's_order": {"agree": 1, "disagree": 0}, "mean_difference": 1.23, "mean_absolute_difference_as_percent_of_the_mean_size": 27.3, "mean_absolute_difference_in_changes_between_members_as_percent_of_their_mean_size": 18.2}, "HSE06 against r²SCAN+rVV10": {"on_each_member's_sign": {"agree": 2, "disagree": 0}, "on_each_pair's_order": {"agree": 1, "disagree": 0}, "mean_difference": 1.13, "mean_absolute_difference_as_percent_of_the_mean_size": 25.1, "mean_absolute_difference_in_changes_between_members_as_percent_of_their_mean_size": 0.0}}}, {"quantity": "the crystal's ionisation energy through the film's faces, as their mean, in eV", "methods_and_checks": ["Single points, in VASP unless another code is named, on r²SCAN+rVV10 structures that the learned potential PET-MAD searched, at 0 K with static nuclei. One-shot HSE06 is HSE06's energy and levels on r²SCAN+rVV10's orbitals, without self-consistency. The crystals' ionisation energies in HSE06, one-shot or self-consistent, against 9 from photoemission on oxides and GaN: 7% off on average (our mark is 10%), and 3 are too large in size; the changes between them are 71% off (mark 50%), and 24 of 27 go the right way. This missed our marks. A search with twice the effort, from another seed, found a lower form, by over 0.02 J/m², in 3 of 34 films with an ending or moved ions that keep their phase. The largest gain was 0.09 J/m², or 8% of their mean surface energy. The records give the forms so found, but a film with no such start may have missed as much. With hydrogen on the faces, the levels depend on which of several nearly tied arrangements is lowest. In 33 of our first 94 watered films with several forms, those within 0.1 eV of each other differed by over 0.5 eV in the vacuum's step, and by up to 1.9 eV, or 30% of an ionisation energy. One-shot gaps are wider than self-consistent ones by 10% in TiO2, 32% in CeO2, and within 5% of them in our other compounds that had both."], "members": [{"member": "n = 1", "note": "The bare film that its change counts from is only metastable, 0.03 J/m² over one that has left the phase, in r²SCAN+rVV10.", "r²SCAN+rVV10": 7.17, "one-shot HSE06": 7.92, "HSE06": 7.94}, {"member": "n = 2", "note": "The bare film that its change counts from is only metastable, 0.03 J/m² over one that has left the phase, in r²SCAN+rVV10.", "r²SCAN+rVV10": 6.29, "one-shot HSE06": 7.04, "HSE06": 7.02}, {"member": "n = 3", "note": "The bare film that its change counts from is only metastable, 0.03 J/m² over one that has left the phase, in r²SCAN+rVV10. Some of its molecules are on no cation, and its levels depend on how those are turned, so they aren't compared."}, {"member": "n = 4", "note": "The bare film that its change counts from is only metastable, 0.03 J/m² over one that has left the phase, in r²SCAN+rVV10. Some of its molecules are on no cation, and its levels depend on how those are turned, so they aren't compared."}], "agreement": {"margin": 0.05, "all methods": {"on_each_member's_sign": {"agree": 2, "disagree": 0}, "on_each_pair's_order": {"agree": 1, "disagree": 0}}, "one-shot HSE06 against r²SCAN+rVV10": {"on_each_member's_sign": {"agree": 2, "disagree": 0}, "on_each_pair's_order": {"agree": 1, "disagree": 0}, "mean_difference": 0.75, "mean_absolute_difference_as_percent_of_the_mean_size": 11.1, "mean_absolute_difference_in_changes_between_members_as_percent_of_their_mean_size": 0.0}, "HSE06 against r²SCAN+rVV10": {"on_each_member's_sign": {"agree": 2, "disagree": 0}, "on_each_pair's_order": {"agree": 1, "disagree": 0}, "mean_difference": 0.75, "mean_absolute_difference_as_percent_of_the_mean_size": 11.1, "mean_absolute_difference_in_changes_between_members_as_percent_of_their_mean_size": 4.5}}}, {"quantity": "the energy of the change from the bare film, against free H2O at 0 K, in eV for each (H2O taken up)", "methods_and_checks": ["Single points, in VASP unless another code is named, on r²SCAN+rVV10 structures that the learned potential PET-MAD searched, at 0 K with static nuclei. One-shot HSE06 is HSE06's energy and levels on r²SCAN+rVV10's orbitals, without self-consistency. r²SCAN+rVV10's adsorption energies of water, with no vibrations, against 10 heats measured on oxides' powders: 39% off on average (our mark is 25%), and 10 are too large in size; the changes between them are 59% off (mark 50%), and 26 of 33 go the right way. This missed our marks. r²SCAN+rVV10's adsorption energies of water and ammonia, with no vibrations, against 6 from thermal desorption off single faces of TiO2 and MgO: 24% off on average (our mark is 25%), and 5 are too large in size; the changes between them are 40% off (mark 50%), and 6 of 6 go the right way. This met our marks. r²SCAN+rVV10's surface energies with water, against 7 measured on powders: 62% off on average (our mark is 25%), and 0 are too large in size; the changes between them are 92% off (mark 50%), and 13 of 17 go the right way. This missed our marks. A search with twice the effort, from another seed, found a lower form, by over 0.02 J/m², in 3 of 34 films with an ending or moved ions that keep their phase. The largest gain was 0.09 J/m², or 8% of their mean surface energy. The records give the forms so found, but a film with no such start may have missed as much."], "members": [{"member": "n = 1", "note": "The bare film that its change counts from is only metastable, 0.03 J/m² over one that has left the phase, in r²SCAN+rVV10.", "r²SCAN+rVV10": -1.999, "r²SCAN": -1.81, "PBEsol": -1.818, "LDA": -2.353, "one-shot HSE06": -1.615, "HSE06": -1.621}, {"member": "n = 2", "note": "The bare film that its change counts from is only metastable, 0.03 J/m² over one that has left the phase, in r²SCAN+rVV10.", "r²SCAN+rVV10": -1.49, "r²SCAN": -1.315, "PBEsol": -1.324, "LDA": -1.78, "one-shot HSE06": -1.109, "HSE06": -1.114}, {"member": "n = 3", "note": "The bare film that its change counts from is only metastable, 0.03 J/m² over one that has left the phase, in r²SCAN+rVV10. Some of its molecules are on no cation, and its levels depend on how those are turned, so they aren't compared.", "r²SCAN+rVV10": -1.235, "r²SCAN": -1.076, "PBEsol": -1.074, "LDA": -1.486, "one-shot HSE06": -0.894, "HSE06": -0.899}, {"member": "n = 4", "note": "The bare film that its change counts from is only metastable, 0.03 J/m² over one that has left the phase, in r²SCAN+rVV10. Some of its molecules are on no cation, and its levels depend on how those are turned, so they aren't compared.", "r²SCAN+rVV10": -1.134, "r²SCAN": -0.986, "PBEsol": -1.014, "LDA": -1.411, "one-shot HSE06": -0.82, "HSE06": -0.826}], "agreement": {"margin": 0.03, "all methods": {"on_each_member's_sign": {"agree": 4, "disagree": 0}, "on_each_pair's_order": {"agree": 6, "disagree": 0}}, "r²SCAN against r²SCAN+rVV10": {"on_each_member's_sign": {"agree": 4, "disagree": 0}, "on_each_pair's_order": {"agree": 6, "disagree": 0}, "mean_difference": 0.168, "mean_absolute_difference_as_percent_of_the_mean_size": 11.5, "mean_absolute_difference_in_changes_between_members_as_percent_of_their_mean_size": 4.9}, "PBEsol against r²SCAN+rVV10": {"on_each_member's_sign": {"agree": 4, "disagree": 0}, "on_each_pair's_order": {"agree": 6, "disagree": 0}, "mean_difference": 0.157, "mean_absolute_difference_as_percent_of_the_mean_size": 10.7, "mean_absolute_difference_in_changes_between_members_as_percent_of_their_mean_size": 6.6}, "LDA against r²SCAN+rVV10": {"on_each_member's_sign": {"agree": 4, "disagree": 0}, "on_each_pair's_order": {"agree": 6, "disagree": 0}, "mean_difference": -0.293, "mean_absolute_difference_as_percent_of_the_mean_size": 20.0, "mean_absolute_difference_in_changes_between_members_as_percent_of_their_mean_size": 11.3}, "one-shot HSE06 against r²SCAN+rVV10": {"on_each_member's_sign": {"agree": 4, "disagree": 0}, "on_each_pair's_order": {"agree": 6, "disagree": 0}, "mean_difference": 0.355, "mean_absolute_difference_as_percent_of_the_mean_size": 24.2, "mean_absolute_difference_in_changes_between_members_as_percent_of_their_mean_size": 8.8}, "HSE06 against r²SCAN+rVV10": {"on_each_member's_sign": {"agree": 4, "disagree": 0}, "on_each_pair's_order": {"agree": 6, "disagree": 0}, "mean_difference": 0.35, "mean_absolute_difference_as_percent_of_the_mean_size": 23.9, "mean_absolute_difference_in_changes_between_members_as_percent_of_their_mean_size": 8.8}}}, {"quantity": "the mean surface stress, in N/m", "methods_and_checks": ["Single points, in VASP unless another code is named, on r²SCAN+rVV10 structures that the learned potential PET-MAD searched, at 0 K with static nuclei. One-shot HSE06 is HSE06's energy and levels on r²SCAN+rVV10's orbitals, without self-consistency. It hasn't been checked against measurements. A search with twice the effort, from another seed, found a lower form, by over 0.02 J/m², in 3 of 34 films with an ending or moved ions that keep their phase. The largest gain was 0.09 J/m², or 8% of their mean surface energy. The records give the forms so found, but a film with no such start may have missed as much."], "members": [{"member": "n = 1", "note": "The bare film that its change counts from is only metastable, 0.03 J/m² over one that has left the phase, in r²SCAN+rVV10.", "r²SCAN+rVV10": -0.87}, {"member": "n = 2", "note": "The bare film that its change counts from is only metastable, 0.03 J/m² over one that has left the phase, in r²SCAN+rVV10.", "r²SCAN+rVV10": -0.4}, {"member": "n = 3", "note": "The bare film that its change counts from is only metastable, 0.03 J/m² over one that has left the phase, in r²SCAN+rVV10. Some of its molecules are on no cation, and its levels depend on how those are turned, so they aren't compared.", "r²SCAN+rVV10": -0.83}, {"member": "n = 4", "note": "The bare film that its change counts from is only metastable, 0.03 J/m² over one that has left the phase, in r²SCAN+rVV10. Some of its molecules are on no cation, and its levels depend on how those are turned, so they aren't compared.", "r²SCAN+rVV10": -0.93}]}, {"quantity": "the polar shift in the film's middle, as a percentage of the crystal's", "methods_and_checks": ["Single points, in VASP unless another code is named, on r²SCAN+rVV10 structures that the learned potential PET-MAD searched, at 0 K with static nuclei. One-shot HSE06 is HSE06's energy and levels on r²SCAN+rVV10's orbitals, without self-consistency. It hasn't been checked against measurements. A search with twice the effort, from another seed, found a lower form, by over 0.02 J/m², in 3 of 34 films with an ending or moved ions that keep their phase. The largest gain was 0.09 J/m², or 8% of their mean surface energy. The records give the forms so found, but a film with no such start may have missed as much. With hydrogen on the faces, the levels depend on which of several nearly tied arrangements is lowest. In 33 of our first 94 watered films with several forms, those within 0.1 eV of each other differed by over 0.5 eV in the vacuum's step, and by up to 1.9 eV, or 30% of an ionisation energy."], "members": [{"member": "n = 1", "note": "The bare film that its change counts from is only metastable, 0.03 J/m² over one that has left the phase, in r²SCAN+rVV10.", "r²SCAN+rVV10": 96.0}, {"member": "n = 2", "note": "The bare film that its change counts from is only metastable, 0.03 J/m² over one that has left the phase, in r²SCAN+rVV10.", "r²SCAN+rVV10": 97.0}, {"member": "n = 3", "note": "The bare film that its change counts from is only metastable, 0.03 J/m² over one that has left the phase, in r²SCAN+rVV10. Some of its molecules are on no cation, and its levels depend on how those are turned, so they aren't compared.", "r²SCAN+rVV10": 101.0}, {"member": "n = 4", "note": "The bare film that its change counts from is only metastable, 0.03 J/m² over one that has left the phase, in r²SCAN+rVV10. Some of its molecules are on no cation, and its levels depend on how those are turned, so they aren't compared.", "r²SCAN+rVV10": 99.0}]}]}